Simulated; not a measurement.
{"step": "CH3CH* → CH3* + CH*", "face": "Mo₅Si₃(110)", "about": "Part of a network of reactions for the thermal atomic layer deposition of Mo5Si3 on itself. The slab was cut from the crystal at rev-vdW-DF2's lattice (a = 9.661, c = 4.905 Å), and is 6.8 Å thick, with its lowest 39% of atoms held and Si outermost. In rev-vdW-DF2 it had the lowest surface energy of 18 endings of 3 low-index faces that aren't polar, each in its smallest cell, at chemical potentials midway between those of the film's equilibria with its two neighbouring solids. In rev-vdW-DF2's tests of this slab with Cl, CO and an adatom, a finer k-mesh than the energies' moved an energy of adsorption by up to 0.01 eV (0.7%), a wider cell (where the site was the same) by 0.010 eV (0.5%), and more held layers by 0.11 eV (5.8%), where the percentages are of those energies' mean size.", "method": "Plane-wave PAW DFT in our DFT code. rev-vdW-DF2 made the structures and vibrations, from starts that learned potentials proposed, and r²SCAN+rVV10, optB88-vdW and RPBE are single points on those structures. optB88-vdW is close kin to rev-vdW-DF2, so their agreement shows little, and RPBE has no dispersion, so it binds large fragments too weakly. A star marks what is adsorbed. Each fragment is alone in its cell on a clean face, where a film that grows is crowded and rough. Energies are electronic, with no zero-point energy unless they say so. The slab is Mo30Si24, with its lowest 21 atoms held, in a cell of 1.01 nm² by 22.5 Å, with a dipole correction. Its k-mesh is 2×2 shifted for structures and 3×3 for energies, which are extrapolated from a Gaussian smearing of 0.2 eV. Each energy had a search for lower electronic states. rev-vdW-DF2's also tested for a magnet, and the other methods have spin only where it found one. Wavenumbers are with the slab held still, so by the reduced mass the stretch of a bond to one of its atoms is too low, by up to about half where that atom is much the lighter. Reactants and products are each at their lowest found, and apart, from runs that aren't among those timed here. Atoms count as bonded within 1.22 times the sum of their covalent radii plus 0.1 Å, and hollows of different stacking aren't told apart.", "search": "The learned potential PET-MAD began 18 scans and 40 guesses with the bonds half made, and refined the lowest, which it also tried at 24 other places. Another learned potential climbed from 32 copies of the lowest tops. DFT tried 3 of the lowest paths, and a lower one may exist. Moves between sites and conformers are taken to be faster than the step. One calculator jumped between all these structures, which is the likely cause of any warning on its trajectory's energy.", "known_errors": ["Against 15 barriers of small molecules on Ru, Rh, Ir and NiAl, derived from measurements (three are those of functionals that match molecular beams, one of them RPBE), the mean absolute error was 0.41 eV (46% of the mean size) in rev-vdW-DF2, 0.50 (55%) in r²SCAN+rVV10, 0.35 (39%) in optB88-vdW and 0.16 (18%) in RPBE. On average rev-vdW-DF2 put the 7 from the gas 0.56 eV (77%) too low, the 5 splittings on the surface 0.29 eV (31%) too low and the 3 recombinations 0.28 eV (22%) too high. In rev-vdW-DF2, 29 differences between them of over 0.2 eV (0.87 on average) were 58% off, and 86% had the right sign. So rev-vdW-DF2 missed our pass mark (0.2 eV and 25%, with differences under 50% off and 85% right in sign). RPBE met it. Trends between faces are barely tested. No measured case had a halogen, a precursor or a large ligand, or was on Mo or a silicide.", "A random 162 steps were searched again on PET-MAD alone, about three times as hard and from another seed. In rev-vdW-DF2 its top was over 0.1 eV lower (about 14% of a typical barrier) in 24, and that much higher in 11. Only 10 of the lower ones were converged saddles that lead to the products, and those were at most 0.5 eV lower.", "As a test of the program alone, VASP made r²SCAN+rVV10 single points on the same structures for 1099 steps of smaller fragments without spin. Its barriers differed from our DFT code's by a mean 0.004 eV (0.6% of their mean size), and by at most 0.03."], "outcome": "The top is a saddle that was converged on DFT's forces, with a negative curvature along its mode. DFT relaxations from its two sides gave the structures before and after it. Those could stop at 0.05 eV/Å, so either may be a shelf and no true minimum.", "top_above_the_reactants_eV": {"rev-vdW-DF2": 1.65, "r²SCAN+rVV10": 1.79, "optB88-vdW": 1.69, "RPBE": 1.92, "range": "0.27 eV, 15% of their mean size (0.14 eV without RPBE)"}, "reaction_energy_eV": {"rev-vdW-DF2": -0.13, "r²SCAN+rVV10": -0.16, "optB88-vdW": -0.09, "RPBE": 0.16, "range": "0.32 eV, 237% of their mean size (0.07 eV without RPBE)", "signs": "differ, but only by RPBE's"}, "rates": {"about": "By transition-state theory, at kT/h over the highest in free energy of the top and the two sides, with no tunnelling, diffusion or count of equivalent paths. Where two fragments meet, a constant is per site, and is to be multiplied by both coverages. The adsorbate's atoms vibrate harmonically on a rigid slab, with imaginary modes and those under 50 cm⁻¹ raised to that, which understates the entropy of what is loosely bound.", "°C": [200, 300, 400], "forward": {"rev-vdW-DF2_zero_point_change_to_the_top_eV": -0.11, "rev-vdW-DF2_prefactor_over_the_top_at_300_°C_per_s": "6.8e+12", "log10_rate_constant_per_s": {"rev-vdW-DF2": [-3.6, -0.7, 1.4], "r²SCAN+rVV10": [-5.1, -1.9, 0.4], "optB88-vdW": [-4.0, -1.0, 1.1], "RPBE": [-6.5, -3.1, -0.6], "range": [2.9, 2.4, 2.0], "range_without_RPBE": [1.5, 1.2, 1.0]}}, "backward": {"rev-vdW-DF2_zero_point_change_to_the_top_eV": 0.01, "rev-vdW-DF2_prefactor_over_the_top_at_300_°C_per_s": "1.6e+13", "log10_rate_constant_per_s": {"rev-vdW-DF2": [-5.9, -2.5, -0.2], "r²SCAN+rVV10": [-7.7, -4.0, -1.4], "optB88-vdW": [-5.9, -2.5, -0.2], "RPBE": [-5.7, -2.4, 0.0], "range": [2.0, 1.6, 1.4], "range_without_RPBE": [1.8, 1.5, 1.2]}}}, "in_rev-vdW-DF2": {"apart": {"CH3CH*": "C to 2 Si", "CH3*": "C to 2 Mo; H to 1 Mo", "CH*": "C to 2 Mo and 1 Si"}, "along_the_path": {"before": {"eV_against_the_top_on_the_structures_mesh": -0.99, "parting_C1–C3_Å": 1.51, "bonded": "C to 2 Mo and 1 Si; C to 1 Mo; H to 1 Mo"}, "top": {"eV_against_the_top_on_the_structures_mesh": 0.0, "parting_C1–C3_Å": 2.08, "bonded": "C to 2 Mo and 1 Si; C to 1 Mo"}, "after": {"eV_against_the_top_on_the_structures_mesh": -0.57, "parting_C1–C3_Å": 2.68, "bonded": "C to 2 Mo and 1 Si; C to 1 Mo"}}, "at_the_top": {"bonds_to_the_slab_Å": {"C1–Mo(s)": [2.08, 2.11], "C1–Si(s)": [2.08], "C3–Mo(s)": [2.45]}, "own_bonds_Å": {"C1–H2": 1.1, "C3–H4": 1.09, "C3–H5": 1.1, "C3–H6": 1.09}, "bader_charge_e": -0.98, "bader_charges_e": {"C1": -0.94, "H2": 0.07, "C3": -0.19, "H4": 0.03, "H5": 0.03, "H6": 0.03}, "work_function_eV": {"clean": 4.92, "with_it": 4.6}, "d_band_centre_of_the_bonded_atoms_when_clean_eV": -0.32, "largest_move_of_a_slab_atom_Å": 0.28, "wavenumbers_cm-1": "527i 114 185 260 309 411 524 664 720 776 1003 1135 1370 1407 2938 3006 3031 3091", "structure_Å": "C1 0.00 0.00 0.43; H2 -0.28 0.51 1.35; C3 0.35 -1.67 1.61; H4 -0.54 -1.70 2.26; H5 0.80 -2.67 1.50; H6 1.12 -1.01 2.01; Si(s) -1.29 0.96 -0.90; Mo(s) 1.53 0.37 -0.94; Mo(s) -0.35 -1.73 -0.73"}}, "run_times": ["a search for a fragment's poses with the learned potential PET-MAD (60 atoms): 89 s on 16 vCPUs (AMD EPYC).", "a search for a step's saddles with the learned potential PET-MAD (60 atoms): 713 s on 16 vCPUs (Intel Xeon).", "rev-vdW-DF2 search for a saddle and its ends in our DFT code, with the learned potential PET-MAD choosing the steps, 2 runs (60 atoms): 452 to 472 s each on 16 vCPUs (AMD EPYC, Intel Xeon).", "rev-vdW-DF2 relaxation of a slab in our DFT code (54 atoms): 20 s on 16 vCPUs (AMD EPYC).", "rev-vdW-DF2 single point on a slab in our DFT code, with a search for lower electronic states, 3 runs (54 to 60 atoms): 14 to 242 s each on 16 vCPUs (AMD EPYC, Intel Xeon).", "r²SCAN+rVV10 single point on a slab in our DFT code, with a search for lower electronic states, 2 runs (54 to 60 atoms): 105 to 119 s each on 16 vCPUs (AMD EPYC, Intel Xeon).", "optB88-vdW single point on a slab in our DFT code, with a search for lower electronic states, 2 runs (54 to 60 atoms): 19 to 62 s each on 16 vCPUs (AMD EPYC, Intel Xeon).", "RPBE single point on a slab in our DFT code, with a search for lower electronic states, 2 runs (54 to 60 atoms): 16 to 48 s each on 16 vCPUs (AMD EPYC, Intel Xeon).", "searches for saddles and their ends with a learned potential, and not DFT (60 atoms): 16 s on one shared H100.", "rev-vdW-DF2 force constants of an adsorbate by finite differences in our DFT code (60 atoms): 395 s on 16 vCPUs (Intel Xeon)."]}